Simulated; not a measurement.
{"formula": "IrIn2", "space_group": "Fddd", "property": "electron–phonon coupling and superconductivity", "method": {"name": "Harmonic phonons and their coupling to the electrons by linear response in PBEsol, with spin–orbit coupling, and then the isotropic Eliashberg equations, with an assumed μ* of 0.13, the conventional value (arXiv:cond-mat/9604124), which we take at the phonons' root mean square energy", "program": "dft", "known_error": "In our tests on 11 heavy superconductors it gave 0.4 to 3.4 times the measured transition temperatures, and typically 0.8 times."}, "notes": ["The mesh of phonons stands for a supercell 12 Å wide. The electrons' smearing of 0.4 eV, with which the phonons were calculated, can hide a weak charge-density wave. For the sums over the Fermi surface, the phonons and their coupling were interpolated onto a much denser mesh.", "Our own script gets the gap at 0 K, which is Δ and not 2Δ, from the isotropic transition by Mitrović's fit, the coherence length from that gap, and the penetration depth from λ and the plasma energy, as means over directions for a crystal without defects.", "It's in PBEsol since we don't run r²SCAN's linear response with spin–orbit coupling.", "The remaining notes are on the crystal's structure and ground state.", "A real form can lie above another if it is made at high pressure or temperature. DFT can also misrank two forms, as r²SCAN puts rutile above anatase, and hcp Co above bcc."], "caution": "Some of these results are doubtful; see the notes after them.", "values": {"electron_phonon_coupling_lambda": 0.66, "lambda_by_the_element_that_moves": {"Ir": 0.26, "In": 0.4}, "three_lowest_branches_share_of_lambda_percent": 20, "most_strongly_coupled_share_of_the_zone_that_gives_half_of_lambda_percent": 45, "superconducting_temperature_K": 2.1, "superconducting_temperature_at_other_mu_star_K": {"0.10": 3.0, "0.16": 1.4}, "superconducting_temperature_anisotropic_K": 2.2, "superconducting_temperature_by_mcmillans_formula_K": 2.3, "superconducting_temperature_by_allen_and_dynes_formula_K": 2.4, "superconducting_gap_meV": 0.33, "gap_spread_percent": 36, "london_penetration_depth_nm": 67, "coherence_length_nm": 170, "sommerfeld_coefficient_with_phonon_enhancement_mJ_per_K2_per_mol_of_formula_units": 6.7, "states_of_both_spins_at_fermi_level_per_eV_per_atom": 0.57, "plasma_energy_eV": 3.8, "root_mean_square_fermi_speed_1e6_m_per_s": 0.43, "coupling_weighted_logarithmic_mean_phonon_energy_meV": 9.1, "coupling_weighted_root_mean_square_phonon_energy_meV": 11, "lambda_times_mean_square_phonon_energy_meV2": 76, "phonon_energy_below_which_half_of_lambda_lies_meV": 9.0, "highest_phonon_energy_meV": 27}, "structure": {"origin_choice": 2, "cell": {"a": 5.361, "b": 9.902, "c": 18.062}, "sites": [["Ir", "16g", 0.125, 0.125, 0.2563], ["In", "16f", 0.125, 0.2793, 0.125], ["In", "16g", 0.125, 0.125, 0.5389]], "relaxed_in": "r²SCAN", "starting_structure": "a calculated one from the Materials Project"}, "ground_state": {"method": "r²SCAN", "program": "dft", "energy_above_hull_meV_per_atom": 29, "magnetic_order": "none"}, "notes_on_the_results": {"notes": ["A separate calculation in r²SCAN, without spin–orbit coupling, found an imaginary harmonic phonon, of 2.8i meV. So the crystal may distort, or its softest phonons may depend much on the method or the meshes, and these values may be well off.", "The values aren't for the structure given, but for the one to which it relaxes again in PBEsol without spin–orbit coupling, where its volume is 1.8% smaller.", "The anisotropic transition temperature is from equations that let the gap vary over the Fermi surface, and follow the density of states away from the Fermi level. At a quarter of that temperature, the middle 90% of the states at the Fermi level have gaps of 0.27 to 0.40 meV, a spread of 36% of their mean.", "With an eighth of the points on the mesh for the Fermi surface, λ comes out within 1%, and the transition within 0.1 K. The full mesh's density of states is within 3% of the converged one. The phonons' own mesh wasn't refined. The phonons were calculated directly at none of the wavevectors that would double the primitive cell, so an instability there could be missed.", "The remaining notes are on the crystal's structure and ground state.", "The crystal lies 29 meV per atom above another structure of this formula, one from Alexandria in space group Fm-3m."]}, "run_times": {"this_property": ["PBEsol single point, 2 runs (12 atoms): 5 s (48 k-points) and 19 s (384 k-points) on 4 vCPUs (Intel Xeon).", "PBEsol relaxation (12 atoms, 160 k-points, 6 steps): 14 s on 16 vCPUs (Intel Xeon).", "PBEsol+SOC DFPT electron–phonon coupling with its ground state, Boltzmann resistivity and Eliashberg equations (12 atoms, 243 k-points, 9-point q-mesh, 4,608-point fine k- and q-mesh): 10 h on 60 vCPUs (Intel Xeon).", "Together these used 619 vCPU-hours."]}}